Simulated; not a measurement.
{"series": "A free film of Hf0.5Zr0.5O2 with faces that come from the fluorite cube's {100}, 6 layers of cations thick, at its crystal's own lattice, with 2 × (HF taken up) on each face of the cell", "what_changes": "the phase and its face", "about": "These values are gathered from the members' own records, and the series may have further members that aren't given here. A pair of members is compared in the methods that have both. The methods disagree on it if two put it in opposite orders, each by more than any stated margin, and it's otherwise too close to tell if one is within that margin. Signs are counted likewise. A percentage is null where the mean size is within the margin. Agreement between methods doesn't show that they're right.", "quantities": [{"quantity": "the mean surface energy of its two faces, against free HF at 0 K, in J/m²", "methods_and_checks": ["Single points, in VASP unless another code is named, on r²SCAN+rVV10 structures that the learned potential PET-MAD searched, at 0 K with static nuclei. One-shot HSE06 is HSE06's energy and levels on r²SCAN+rVV10's orbitals, without self-consistency. It hasn't been checked against measurements. A search with twice the effort, from another seed, found a lower form, by over 0.02 J/m², in 3 of 34 films with an ending or moved ions that keep their phase. The largest gain was 0.09 J/m², or 8% of their mean surface energy. The records give the forms so found, but a film with no such start may have missed as much."], "members": [{"member": "antipolar orthorhombic (Pbca), (100)", "note": "It lies on another cut of the crystal than the one that breaks the fewest bonds, on which it ended higher or left its phase. Like films may lie on either cut, and a difference between them can be mainly due to that. The bare film that its change counts from lies on another cut of the crystal, so that change includes rearranging the film from one cut to the other. The bare film that its change counts from is only metastable, 0.36 J/m² over one that has left the phase, in r²SCAN+rVV10.", "r²SCAN+rVV10": -0.898, "r²SCAN": -1.002, "PBEsol": -0.849, "LDA": -1.085, "one-shot HSE06": -0.872, "HSE06": -0.877}, {"member": "monoclinic (P2₁/c), (001)", "r²SCAN+rVV10": -0.698, "r²SCAN": -0.794, "PBEsol": -0.679, "LDA": -0.885, "one-shot HSE06": -0.676, "HSE06": -0.681}, {"member": "monoclinic (P2₁/c), (010)", "r²SCAN+rVV10": -0.863, "r²SCAN": -0.949, "PBEsol": -0.861, "LDA": -1.108, "one-shot HSE06": -0.833, "HSE06": -0.838}, {"member": "monoclinic (P2₁/c), (100)", "note": "It lies on another cut of the crystal than the one that breaks the fewest bonds, on which it ended higher or left its phase. Like films may lie on either cut, and a difference between them can be mainly due to that. The bare film that its change counts from lies on another cut of the crystal, so that change includes rearranging the film from one cut to the other.", "r²SCAN+rVV10": -0.942, "r²SCAN": -1.042, "PBEsol": -0.886, "LDA": -1.096, "one-shot HSE06": -0.933, "HSE06": -0.937}, {"member": "polar orthorhombic (Pca2₁), (001)", "note": "It has left its phase, as it was cut, and its middle fits the monoclinic (P2₁/c) crystal."}, {"member": "polar orthorhombic (Pca2₁), (010)", "note": "It lies on another cut of the crystal than the one that breaks the fewest bonds, on which it ended higher or left its phase. Like films may lie on either cut, and a difference between them can be mainly due to that. The bare film that its change counts from lies on another cut of the crystal, so that change includes rearranging the film from one cut to the other. The bare film that its change counts from is only metastable, 0.40 J/m² over one that has left the phase, in r²SCAN+rVV10.", "r²SCAN+rVV10": -0.942, "r²SCAN": -1.041, "PBEsol": -0.886, "LDA": -1.123, "one-shot HSE06": -0.904, "HSE06": -0.908}, {"member": "polar orthorhombic (Pca2₁), (100)", "note": "The bare film that its change counts from is only metastable, 0.04 J/m² over one that has left the phase, in r²SCAN+rVV10.", "r²SCAN+rVV10": -0.834, "r²SCAN": -0.927, "PBEsol": -0.817, "LDA": -1.056, "one-shot HSE06": -0.802, "HSE06": -0.807}, {"member": "tetragonal (P4₂/nmc), (001)", "note": "A film that we count as having left this phase is 0.48 J/m² lower in r²SCAN+rVV10. Any faces with which it leaves its phase are passed over, so its faces needn't be those that it has at other thicknesses. The bare film that its change counts from is only metastable, 0.13 J/m² over one that has left the phase, in r²SCAN+rVV10.", "r²SCAN+rVV10": -0.559, "r²SCAN": -0.647, "PBEsol": -0.551, "LDA": -0.862, "one-shot HSE06": -0.468, "HSE06": -0.472}, {"member": "tetragonal (P4₂/nmc), (110)", "note": "A film that we count as having left this phase is 0.10 J/m² lower in r²SCAN+rVV10. Any faces with which it leaves its phase are passed over, so its faces needn't be those that it has at other thicknesses. The bare film that its change counts from is only metastable, 0.64 J/m² over one that has left the phase, in r²SCAN+rVV10.", "r²SCAN+rVV10": -1.024, "r²SCAN": -1.109, "PBEsol": -0.975, "LDA": -1.235, "one-shot HSE06": -0.938, "HSE06": -0.941}], "agreement": {"margin": 0.02, "all methods": {"on_each_member's_sign": {"agree": 8, "disagree": 0}, "on_each_pair's_order": {"agree": 22, "disagree": 2, "too_close_to_tell": 4}}, "r²SCAN against r²SCAN+rVV10": {"on_each_member's_sign": {"agree": 8, "disagree": 0}, "on_each_pair's_order": {"agree": 27, "disagree": 0, "too_close_to_tell": 1}, "mean_difference": -0.0939, "mean_absolute_difference_as_percent_of_the_mean_size": 11.1, "mean_absolute_difference_in_changes_between_members_as_percent_of_their_mean_size": 4.9}, "PBEsol against r²SCAN+rVV10": {"on_each_member's_sign": {"agree": 8, "disagree": 0}, "on_each_pair's_order": {"agree": 26, "disagree": 0, "too_close_to_tell": 2}, "mean_difference": 0.032, "mean_absolute_difference_as_percent_of_the_mean_size": 3.8, "mean_absolute_difference_in_changes_between_members_as_percent_of_their_mean_size": 15.4}, "LDA against r²SCAN+rVV10": {"on_each_member's_sign": {"agree": 8, "disagree": 0}, "on_each_pair's_order": {"agree": 23, "disagree": 1, "too_close_to_tell": 4}, "mean_difference": -0.211, "mean_absolute_difference_as_percent_of_the_mean_size": 25.0, "mean_absolute_difference_in_changes_between_members_as_percent_of_their_mean_size": 30.9}, "one-shot HSE06 against r²SCAN+rVV10": {"on_each_member's_sign": {"agree": 8, "disagree": 0}, "on_each_pair's_order": {"agree": 26, "disagree": 0, "too_close_to_tell": 2}, "mean_difference": 0.0417, "mean_absolute_difference_as_percent_of_the_mean_size": 4.9, "mean_absolute_difference_in_changes_between_members_as_percent_of_their_mean_size": 19.3}, "HSE06 against r²SCAN+rVV10": {"on_each_member's_sign": {"agree": 8, "disagree": 0}, "on_each_pair's_order": {"agree": 26, "disagree": 0, "too_close_to_tell": 2}, "mean_difference": 0.0374, "mean_absolute_difference_as_percent_of_the_mean_size": 4.4, "mean_absolute_difference_in_changes_between_members_as_percent_of_their_mean_size": 19.5}}}, {"quantity": "the film's energy over the compound's usual crystal, against free HF at 0 K, in meV per cation", "methods_and_checks": ["Single points, in VASP unless another code is named, on r²SCAN+rVV10 structures that the learned potential PET-MAD searched, at 0 K with static nuclei. One-shot HSE06 is HSE06's energy and levels on r²SCAN+rVV10's orbitals, without self-consistency. It hasn't been checked against measurements. A search with twice the effort, from another seed, found a lower form, by over 0.02 J/m², in 3 of 34 films with an ending or moved ions that keep their phase. The largest gain was 0.09 J/m², or 8% of their mean surface energy. The records give the forms so found, but a film with no such start may have missed as much."], "members": [{"member": "antipolar orthorhombic (Pbca), (100)", "note": "It lies on another cut of the crystal than the one that breaks the fewest bonds, on which it ended higher or left its phase. Like films may lie on either cut, and a difference between them can be mainly due to that. The bare film that its change counts from lies on another cut of the crystal, so that change includes rearranging the film from one cut to the other. The bare film that its change counts from is only metastable, 0.36 J/m² over one that has left the phase, in r²SCAN+rVV10.", "r²SCAN+rVV10": -226.2, "r²SCAN": -235.6, "PBEsol": -193.3, "LDA": -272.4, "one-shot HSE06": -185.9, "HSE06": -186.6}, {"member": "monoclinic (P2₁/c), (001)", "r²SCAN+rVV10": -192.8, "r²SCAN": -219.5, "PBEsol": -187.7, "LDA": -244.8, "one-shot HSE06": -187.0, "HSE06": -188.5}, {"member": "monoclinic (P2₁/c), (010)", "r²SCAN+rVV10": -238.6, "r²SCAN": -262.1, "PBEsol": -237.8, "LDA": -306.0, "one-shot HSE06": -230.3, "HSE06": -231.5}, {"member": "monoclinic (P2₁/c), (100)", "note": "It lies on another cut of the crystal than the one that breaks the fewest bonds, on which it ended higher or left its phase. Like films may lie on either cut, and a difference between them can be mainly due to that. The bare film that its change counts from lies on another cut of the crystal, so that change includes rearranging the film from one cut to the other.", "r²SCAN+rVV10": -268.9, "r²SCAN": -297.5, "PBEsol": -253.1, "LDA": -312.8, "one-shot HSE06": -266.4, "HSE06": -267.6}, {"member": "polar orthorhombic (Pca2₁), (001)", "note": "It has left its phase, as it was cut, and its middle fits the monoclinic (P2₁/c) crystal.", "r²SCAN+rVV10": -239.2, "r²SCAN": -259.1, "PBEsol": -224.3, "LDA": -311.7, "one-shot HSE06": -231.9, "HSE06": -233.1}, {"member": "polar orthorhombic (Pca2₁), (010)", "note": "It lies on another cut of the crystal than the one that breaks the fewest bonds, on which it ended higher or left its phase. Like films may lie on either cut, and a difference between them can be mainly due to that. The bare film that its change counts from lies on another cut of the crystal, so that change includes rearranging the film from one cut to the other. The bare film that its change counts from is only metastable, 0.40 J/m² over one that has left the phase, in r²SCAN+rVV10.", "r²SCAN+rVV10": -221.7, "r²SCAN": -233.0, "PBEsol": -189.6, "LDA": -267.1, "one-shot HSE06": -183.7, "HSE06": -184.5}, {"member": "polar orthorhombic (Pca2₁), (100)", "note": "The bare film that its change counts from is only metastable, 0.04 J/m² over one that has left the phase, in r²SCAN+rVV10.", "r²SCAN+rVV10": -182.4, "r²SCAN": -191.2, "PBEsol": -161.5, "LDA": -236.8, "one-shot HSE06": -146.6, "HSE06": -147.5}, {"member": "tetragonal (P4₂/nmc), (001)", "note": "A film that we count as having left this phase is 0.48 J/m² lower in r²SCAN+rVV10. Any faces with which it leaves its phase are passed over, so its faces needn't be those that it has at other thicknesses. The bare film that its change counts from is only metastable, 0.13 J/m² over one that has left the phase, in r²SCAN+rVV10.", "r²SCAN+rVV10": -54.5, "r²SCAN": -58.8, "PBEsol": -40.3, "LDA": -145.4, "one-shot HSE06": 0.9, "HSE06": -1.5}, {"member": "tetragonal (P4₂/nmc), (110)", "note": "A film that we count as having left this phase is 0.10 J/m² lower in r²SCAN+rVV10. Any faces with which it leaves its phase are passed over, so its faces needn't be those that it has at other thicknesses. The bare film that its change counts from is only metastable, 0.64 J/m² over one that has left the phase, in r²SCAN+rVV10.", "r²SCAN+rVV10": -184.5, "r²SCAN": -188.4, "PBEsol": -159.4, "LDA": -252.4, "one-shot HSE06": -129.9, "HSE06": -131.9}], "agreement": {"margin": 3.0, "all methods": {"on_each_member's_sign": {"agree": 8, "disagree": 0, "too_close_to_tell": 1}, "on_each_pair's_order": {"agree": 29, "disagree": 4, "too_close_to_tell": 3}}, "r²SCAN against r²SCAN+rVV10": {"on_each_member's_sign": {"agree": 9, "disagree": 0}, "on_each_pair's_order": {"agree": 33, "disagree": 0, "too_close_to_tell": 3}, "mean_difference": -15.2, "mean_absolute_difference_as_percent_of_the_mean_size": 7.5, "mean_absolute_difference_in_changes_between_members_as_percent_of_their_mean_size": 17.6}, "PBEsol against r²SCAN+rVV10": {"on_each_member's_sign": {"agree": 9, "disagree": 0}, "on_each_pair's_order": {"agree": 33, "disagree": 0, "too_close_to_tell": 3}, "mean_difference": 18.0, "mean_absolute_difference_as_percent_of_the_mean_size": 8.9, "mean_absolute_difference_in_changes_between_members_as_percent_of_their_mean_size": 20.3}, "LDA against r²SCAN+rVV10": {"on_each_member's_sign": {"agree": 9, "disagree": 0}, "on_each_pair's_order": {"agree": 32, "disagree": 1, "too_close_to_tell": 3}, "mean_difference": -60.1, "mean_absolute_difference_as_percent_of_the_mean_size": 29.9, "mean_absolute_difference_in_changes_between_members_as_percent_of_their_mean_size": 28.1}, "one-shot HSE06 against r²SCAN+rVV10": {"on_each_member's_sign": {"agree": 8, "disagree": 0, "too_close_to_tell": 1}, "on_each_pair's_order": {"agree": 31, "disagree": 1, "too_close_to_tell": 4}, "mean_difference": 27.6, "mean_absolute_difference_as_percent_of_the_mean_size": 13.7, "mean_absolute_difference_in_changes_between_members_as_percent_of_their_mean_size": 38.8}, "HSE06 against r²SCAN+rVV10": {"on_each_member's_sign": {"agree": 8, "disagree": 0, "too_close_to_tell": 1}, "on_each_pair's_order": {"agree": 31, "disagree": 1, "too_close_to_tell": 4}, "mean_difference": 26.2, "mean_absolute_difference_as_percent_of_the_mean_size": 13.1, "mean_absolute_difference_in_changes_between_members_as_percent_of_their_mean_size": 38.4}}}, {"quantity": "the film's gap, in eV", "methods_and_checks": ["Single points, in VASP unless another code is named, on r²SCAN+rVV10 structures that the learned potential PET-MAD searched, at 0 K with static nuclei. One-shot HSE06 is HSE06's energy and levels on r²SCAN+rVV10's orbitals, without self-consistency. The crystals' ionisation energies in HSE06, one-shot or self-consistent, against 9 from photoemission on oxides and GaN: 7% off on average (our mark is 10%), and 3 are too large in size; the changes between them are 71% off (mark 50%), and 24 of 27 go the right way. This missed our marks. A search with twice the effort, from another seed, found a lower form, by over 0.02 J/m², in 3 of 34 films with an ending or moved ions that keep their phase. The largest gain was 0.09 J/m², or 8% of their mean surface energy. The records give the forms so found, but a film with no such start may have missed as much. With hydrogen on the faces, the levels depend on which of several nearly tied arrangements is lowest. In 33 of our first 94 watered films with several forms, those within 0.1 eV of each other differed by over 0.5 eV in the vacuum's step, and by up to 1.9 eV, or 30% of an ionisation energy. One-shot gaps are wider than self-consistent ones by 10% in TiO2, 32% in CeO2, and within 5% of them in our other compounds that had both."], "members": [{"member": "antipolar orthorhombic (Pbca), (100)", "note": "It lies on another cut of the crystal than the one that breaks the fewest bonds, on which it ended higher or left its phase. Like films may lie on either cut, and a difference between them can be mainly due to that. The bare film that its change counts from lies on another cut of the crystal, so that change includes rearranging the film from one cut to the other. The bare film that its change counts from is only metastable, 0.36 J/m² over one that has left the phase, in r²SCAN+rVV10.", "r²SCAN+rVV10": 4.51, "one-shot HSE06": 5.76, "HSE06": 5.66}, {"member": "monoclinic (P2₁/c), (001)", "r²SCAN+rVV10": 4.62, "one-shot HSE06": 5.84, "HSE06": 5.75}, {"member": "monoclinic (P2₁/c), (010)", "r²SCAN+rVV10": 4.44, "one-shot HSE06": 5.63, "HSE06": 5.53}, {"member": "monoclinic (P2₁/c), (100)", "note": "It lies on another cut of the crystal than the one that breaks the fewest bonds, on which it ended higher or left its phase. Like films may lie on either cut, and a difference between them can be mainly due to that. The bare film that its change counts from lies on another cut of the crystal, so that change includes rearranging the film from one cut to the other.", "r²SCAN+rVV10": 4.32, "one-shot HSE06": 5.52, "HSE06": 5.42}, {"member": "polar orthorhombic (Pca2₁), (001)", "note": "It has left its phase, as it was cut, and its middle fits the monoclinic (P2₁/c) crystal.", "r²SCAN+rVV10": 4.51, "one-shot HSE06": 5.72, "HSE06": 5.62}, {"member": "polar orthorhombic (Pca2₁), (010)", "note": "It lies on another cut of the crystal than the one that breaks the fewest bonds, on which it ended higher or left its phase. Like films may lie on either cut, and a difference between them can be mainly due to that. The bare film that its change counts from lies on another cut of the crystal, so that change includes rearranging the film from one cut to the other. The bare film that its change counts from is only metastable, 0.40 J/m² over one that has left the phase, in r²SCAN+rVV10.", "r²SCAN+rVV10": 4.61, "one-shot HSE06": 5.86, "HSE06": 5.77}, {"member": "polar orthorhombic (Pca2₁), (100)", "note": "The bare film that its change counts from is only metastable, 0.04 J/m² over one that has left the phase, in r²SCAN+rVV10.", "r²SCAN+rVV10": 4.5, "one-shot HSE06": 5.73, "HSE06": 5.64}, {"member": "tetragonal (P4₂/nmc), (001)", "note": "A film that we count as having left this phase is 0.48 J/m² lower in r²SCAN+rVV10. Any faces with which it leaves its phase are passed over, so its faces needn't be those that it has at other thicknesses. The bare film that its change counts from is only metastable, 0.13 J/m² over one that has left the phase, in r²SCAN+rVV10.", "r²SCAN+rVV10": 4.54, "one-shot HSE06": 5.86, "HSE06": 5.71}, {"member": "tetragonal (P4₂/nmc), (110)", "note": "A film that we count as having left this phase is 0.10 J/m² lower in r²SCAN+rVV10. Any faces with which it leaves its phase are passed over, so its faces needn't be those that it has at other thicknesses. The bare film that its change counts from is only metastable, 0.64 J/m² over one that has left the phase, in r²SCAN+rVV10.", "r²SCAN+rVV10": 4.94, "one-shot HSE06": 6.21, "HSE06": 6.11}], "agreement": {"margin": 0.05, "all methods": {"on_each_member's_sign": {"agree": 9, "disagree": 0}, "on_each_pair's_order": {"agree": 27, "disagree": 0, "too_close_to_tell": 9}}, "one-shot HSE06 against r²SCAN+rVV10": {"on_each_member's_sign": {"agree": 9, "disagree": 0}, "on_each_pair's_order": {"agree": 27, "disagree": 0, "too_close_to_tell": 9}, "mean_difference": 1.24, "mean_absolute_difference_as_percent_of_the_mean_size": 27.2, "mean_absolute_difference_in_changes_between_members_as_percent_of_their_mean_size": 25.7}, "HSE06 against r²SCAN+rVV10": {"on_each_member's_sign": {"agree": 9, "disagree": 0}, "on_each_pair's_order": {"agree": 28, "disagree": 0, "too_close_to_tell": 8}, "mean_difference": 1.14, "mean_absolute_difference_as_percent_of_the_mean_size": 24.9, "mean_absolute_difference_in_changes_between_members_as_percent_of_their_mean_size": 19.9}}}, {"quantity": "the crystal's ionisation energy through the film's faces, as their mean, in eV", "methods_and_checks": ["Single points, in VASP unless another code is named, on r²SCAN+rVV10 structures that the learned potential PET-MAD searched, at 0 K with static nuclei. One-shot HSE06 is HSE06's energy and levels on r²SCAN+rVV10's orbitals, without self-consistency. The crystals' ionisation energies in HSE06, one-shot or self-consistent, against 9 from photoemission on oxides and GaN: 7% off on average (our mark is 10%), and 3 are too large in size; the changes between them are 71% off (mark 50%), and 24 of 27 go the right way. This missed our marks. A search with twice the effort, from another seed, found a lower form, by over 0.02 J/m², in 3 of 34 films with an ending or moved ions that keep their phase. The largest gain was 0.09 J/m², or 8% of their mean surface energy. The records give the forms so found, but a film with no such start may have missed as much. With hydrogen on the faces, the levels depend on which of several nearly tied arrangements is lowest. In 33 of our first 94 watered films with several forms, those within 0.1 eV of each other differed by over 0.5 eV in the vacuum's step, and by up to 1.9 eV, or 30% of an ionisation energy. One-shot gaps are wider than self-consistent ones by 10% in TiO2, 32% in CeO2, and within 5% of them in our other compounds that had both."], "members": [{"member": "antipolar orthorhombic (Pbca), (100)", "note": "It lies on another cut of the crystal than the one that breaks the fewest bonds, on which it ended higher or left its phase. Like films may lie on either cut, and a difference between them can be mainly due to that. The bare film that its change counts from lies on another cut of the crystal, so that change includes rearranging the film from one cut to the other. The bare film that its change counts from is only metastable, 0.36 J/m² over one that has left the phase, in r²SCAN+rVV10.", "r²SCAN+rVV10": 6.99, "one-shot HSE06": 7.75, "HSE06": 7.75}, {"member": "monoclinic (P2₁/c), (001)", "r²SCAN+rVV10": 7.47, "one-shot HSE06": 8.2, "HSE06": 8.24}, {"member": "monoclinic (P2₁/c), (010)", "r²SCAN+rVV10": 7.58, "one-shot HSE06": 8.31, "HSE06": 8.36}, {"member": "monoclinic (P2₁/c), (100)", "note": "It lies on another cut of the crystal than the one that breaks the fewest bonds, on which it ended higher or left its phase. Like films may lie on either cut, and a difference between them can be mainly due to that. The bare film that its change counts from lies on another cut of the crystal, so that change includes rearranging the film from one cut to the other.", "r²SCAN+rVV10": 6.52, "one-shot HSE06": 7.26, "HSE06": 7.25}, {"member": "polar orthorhombic (Pca2₁), (001)", "note": "It has left its phase, as it was cut, and its middle fits the monoclinic (P2₁/c) crystal."}, {"member": "polar orthorhombic (Pca2₁), (010)", "note": "It lies on another cut of the crystal than the one that breaks the fewest bonds, on which it ended higher or left its phase. Like films may lie on either cut, and a difference between them can be mainly due to that. The bare film that its change counts from lies on another cut of the crystal, so that change includes rearranging the film from one cut to the other. The bare film that its change counts from is only metastable, 0.40 J/m² over one that has left the phase, in r²SCAN+rVV10.", "r²SCAN+rVV10": 6.88, "one-shot HSE06": 7.63, "HSE06": 7.64}, {"member": "polar orthorhombic (Pca2₁), (100)", "note": "The bare film that its change counts from is only metastable, 0.04 J/m² over one that has left the phase, in r²SCAN+rVV10.", "r²SCAN+rVV10": 7.59, "one-shot HSE06": 8.34, "HSE06": 8.4}, {"member": "tetragonal (P4₂/nmc), (001)", "note": "A film that we count as having left this phase is 0.48 J/m² lower in r²SCAN+rVV10. Any faces with which it leaves its phase are passed over, so its faces needn't be those that it has at other thicknesses. The bare film that its change counts from is only metastable, 0.13 J/m² over one that has left the phase, in r²SCAN+rVV10.", "r²SCAN+rVV10": 8.03, "one-shot HSE06": 8.74, "HSE06": 8.8}, {"member": "tetragonal (P4₂/nmc), (110)", "note": "A film that we count as having left this phase is 0.10 J/m² lower in r²SCAN+rVV10. Any faces with which it leaves its phase are passed over, so its faces needn't be those that it has at other thicknesses. The bare film that its change counts from is only metastable, 0.64 J/m² over one that has left the phase, in r²SCAN+rVV10.", "r²SCAN+rVV10": 7.55, "one-shot HSE06": 8.25, "HSE06": 8.29}], "agreement": {"margin": 0.05, "all methods": {"on_each_member's_sign": {"agree": 8, "disagree": 0}, "on_each_pair's_order": {"agree": 24, "disagree": 0, "too_close_to_tell": 4}}, "one-shot HSE06 against r²SCAN+rVV10": {"on_each_member's_sign": {"agree": 8, "disagree": 0}, "on_each_pair's_order": {"agree": 24, "disagree": 0, "too_close_to_tell": 4}, "mean_difference": 0.734, "mean_absolute_difference_as_percent_of_the_mean_size": 10.0, "mean_absolute_difference_in_changes_between_members_as_percent_of_their_mean_size": 4.3}, "HSE06 against r²SCAN+rVV10": {"on_each_member's_sign": {"agree": 8, "disagree": 0}, "on_each_pair's_order": {"agree": 24, "disagree": 0, "too_close_to_tell": 4}, "mean_difference": 0.765, "mean_absolute_difference_as_percent_of_the_mean_size": 10.4, "mean_absolute_difference_in_changes_between_members_as_percent_of_their_mean_size": 5.0}}}, {"quantity": "the energy of the change from the bare film, against free HF at 0 K, in eV for each (HF taken up)", "methods_and_checks": ["Single points, in VASP unless another code is named, on r²SCAN+rVV10 structures that the learned potential PET-MAD searched, at 0 K with static nuclei. One-shot HSE06 is HSE06's energy and levels on r²SCAN+rVV10's orbitals, without self-consistency. It hasn't been checked against measurements. A search with twice the effort, from another seed, found a lower form, by over 0.02 J/m², in 3 of 34 films with an ending or moved ions that keep their phase. The largest gain was 0.09 J/m², or 8% of their mean surface energy. The records give the forms so found, but a film with no such start may have missed as much."], "members": [{"member": "antipolar orthorhombic (Pbca), (100)", "note": "It lies on another cut of the crystal than the one that breaks the fewest bonds, on which it ended higher or left its phase. Like films may lie on either cut, and a difference between them can be mainly due to that. The bare film that its change counts from lies on another cut of the crystal, so that change includes rearranging the film from one cut to the other. The bare film that its change counts from is only metastable, 0.36 J/m² over one that has left the phase, in r²SCAN+rVV10.", "r²SCAN+rVV10": -2.593, "r²SCAN": -2.473, "PBEsol": -2.217, "LDA": -2.596, "one-shot HSE06": -2.252, "HSE06": -2.252}, {"member": "monoclinic (P2₁/c), (001)", "r²SCAN+rVV10": -2.177, "r²SCAN": -2.046, "PBEsol": -1.908, "LDA": -2.317, "one-shot HSE06": -1.843, "HSE06": -1.845}, {"member": "monoclinic (P2₁/c), (010)", "r²SCAN+rVV10": -2.115, "r²SCAN": -2.0, "PBEsol": -1.871, "LDA": -2.284, "one-shot HSE06": -1.815, "HSE06": -1.818}, {"member": "monoclinic (P2₁/c), (100)", "note": "It lies on another cut of the crystal than the one that breaks the fewest bonds, on which it ended higher or left its phase. Like films may lie on either cut, and a difference between them can be mainly due to that. The bare film that its change counts from lies on another cut of the crystal, so that change includes rearranging the film from one cut to the other.", "r²SCAN+rVV10": -2.574, "r²SCAN": -2.465, "PBEsol": -2.212, "LDA": -2.58, "one-shot HSE06": -2.27, "HSE06": -2.271}, {"member": "polar orthorhombic (Pca2₁), (010)", "note": "It lies on another cut of the crystal than the one that breaks the fewest bonds, on which it ended higher or left its phase. Like films may lie on either cut, and a difference between them can be mainly due to that. The bare film that its change counts from lies on another cut of the crystal, so that change includes rearranging the film from one cut to the other. The bare film that its change counts from is only metastable, 0.40 J/m² over one that has left the phase, in r²SCAN+rVV10.", "r²SCAN+rVV10": -2.606, "r²SCAN": -2.489, "PBEsol": -2.23, "LDA": -2.609, "one-shot HSE06": -2.269, "HSE06": -2.269}, {"member": "polar orthorhombic (Pca2₁), (100)", "note": "The bare film that its change counts from is only metastable, 0.04 J/m² over one that has left the phase, in r²SCAN+rVV10.", "r²SCAN+rVV10": -2.155, "r²SCAN": -2.012, "PBEsol": -1.879, "LDA": -2.29, "one-shot HSE06": -1.793, "HSE06": -1.795}, {"member": "tetragonal (P4₂/nmc), (001)", "note": "A film that we count as having left this phase is 0.48 J/m² lower in r²SCAN+rVV10. Any faces with which it leaves its phase are passed over, so its faces needn't be those that it has at other thicknesses. The bare film that its change counts from is only metastable, 0.13 J/m² over one that has left the phase, in r²SCAN+rVV10.", "r²SCAN+rVV10": -1.809, "r²SCAN": -1.659, "PBEsol": -1.557, "LDA": -2.053, "one-shot HSE06": -1.412, "HSE06": -1.416}, {"member": "tetragonal (P4₂/nmc), (110)", "note": "A film that we count as having left this phase is 0.10 J/m² lower in r²SCAN+rVV10. Any faces with which it leaves its phase are passed over, so its faces needn't be those that it has at other thicknesses. The bare film that its change counts from is only metastable, 0.64 J/m² over one that has left the phase, in r²SCAN+rVV10.", "r²SCAN+rVV10": -2.633, "r²SCAN": -2.479, "PBEsol": -2.322, "LDA": -2.802, "one-shot HSE06": -2.251, "HSE06": -2.252}], "agreement": {"margin": 0.03, "all methods": {"on_each_member's_sign": {"agree": 8, "disagree": 0}, "on_each_pair's_order": {"agree": 19, "disagree": 0, "too_close_to_tell": 9}}, "r²SCAN against r²SCAN+rVV10": {"on_each_member's_sign": {"agree": 8, "disagree": 0}, "on_each_pair's_order": {"agree": 20, "disagree": 0, "too_close_to_tell": 8}, "mean_difference": 0.13, "mean_absolute_difference_as_percent_of_the_mean_size": 5.6, "mean_absolute_difference_in_changes_between_members_as_percent_of_their_mean_size": 5.8}, "PBEsol against r²SCAN+rVV10": {"on_each_member's_sign": {"agree": 8, "disagree": 0}, "on_each_pair's_order": {"agree": 22, "disagree": 0, "too_close_to_tell": 6}, "mean_difference": 0.308, "mean_absolute_difference_as_percent_of_the_mean_size": 13.2, "mean_absolute_difference_in_changes_between_members_as_percent_of_their_mean_size": 18.7}, "LDA against r²SCAN+rVV10": {"on_each_member's_sign": {"agree": 8, "disagree": 0}, "on_each_pair's_order": {"agree": 22, "disagree": 0, "too_close_to_tell": 6}, "mean_difference": -0.109, "mean_absolute_difference_as_percent_of_the_mean_size": 4.7, "mean_absolute_difference_in_changes_between_members_as_percent_of_their_mean_size": 30.3}, "one-shot HSE06 against r²SCAN+rVV10": {"on_each_member's_sign": {"agree": 8, "disagree": 0}, "on_each_pair's_order": {"agree": 19, "disagree": 0, "too_close_to_tell": 9}, "mean_difference": 0.345, "mean_absolute_difference_as_percent_of_the_mean_size": 14.8, "mean_absolute_difference_in_changes_between_members_as_percent_of_their_mean_size": 11.6}, "HSE06 against r²SCAN+rVV10": {"on_each_member's_sign": {"agree": 8, "disagree": 0}, "on_each_pair's_order": {"agree": 19, "disagree": 0, "too_close_to_tell": 9}, "mean_difference": 0.343, "mean_absolute_difference_as_percent_of_the_mean_size": 14.7, "mean_absolute_difference_in_changes_between_members_as_percent_of_their_mean_size": 11.6}}}, {"quantity": "the mean surface stress, in N/m", "methods_and_checks": ["Single points, in VASP unless another code is named, on r²SCAN+rVV10 structures that the learned potential PET-MAD searched, at 0 K with static nuclei. One-shot HSE06 is HSE06's energy and levels on r²SCAN+rVV10's orbitals, without self-consistency. It hasn't been checked against measurements. A search with twice the effort, from another seed, found a lower form, by over 0.02 J/m², in 3 of 34 films with an ending or moved ions that keep their phase. The largest gain was 0.09 J/m², or 8% of their mean surface energy. The records give the forms so found, but a film with no such start may have missed as much."], "members": [{"member": "antipolar orthorhombic (Pbca), (100)", "note": "It lies on another cut of the crystal than the one that breaks the fewest bonds, on which it ended higher or left its phase. Like films may lie on either cut, and a difference between them can be mainly due to that. The bare film that its change counts from lies on another cut of the crystal, so that change includes rearranging the film from one cut to the other. The bare film that its change counts from is only metastable, 0.36 J/m² over one that has left the phase, in r²SCAN+rVV10.", "r²SCAN+rVV10": -0.27}, {"member": "monoclinic (P2₁/c), (001)", "r²SCAN+rVV10": 0.62}, {"member": "monoclinic (P2₁/c), (010)", "r²SCAN+rVV10": -1.1}, {"member": "monoclinic (P2₁/c), (100)", "note": "It lies on another cut of the crystal than the one that breaks the fewest bonds, on which it ended higher or left its phase. Like films may lie on either cut, and a difference between them can be mainly due to that. The bare film that its change counts from lies on another cut of the crystal, so that change includes rearranging the film from one cut to the other.", "r²SCAN+rVV10": -0.13}, {"member": "polar orthorhombic (Pca2₁), (001)", "note": "It has left its phase, as it was cut, and its middle fits the monoclinic (P2₁/c) crystal."}, {"member": "polar orthorhombic (Pca2₁), (010)", "note": "It lies on another cut of the crystal than the one that breaks the fewest bonds, on which it ended higher or left its phase. Like films may lie on either cut, and a difference between them can be mainly due to that. The bare film that its change counts from lies on another cut of the crystal, so that change includes rearranging the film from one cut to the other. The bare film that its change counts from is only metastable, 0.40 J/m² over one that has left the phase, in r²SCAN+rVV10.", "r²SCAN+rVV10": -0.1}, {"member": "polar orthorhombic (Pca2₁), (100)", "note": "The bare film that its change counts from is only metastable, 0.04 J/m² over one that has left the phase, in r²SCAN+rVV10.", "r²SCAN+rVV10": -0.86}, {"member": "tetragonal (P4₂/nmc), (001)", "note": "A film that we count as having left this phase is 0.48 J/m² lower in r²SCAN+rVV10. Any faces with which it leaves its phase are passed over, so its faces needn't be those that it has at other thicknesses. The bare film that its change counts from is only metastable, 0.13 J/m² over one that has left the phase, in r²SCAN+rVV10.", "r²SCAN+rVV10": -2.11}, {"member": "tetragonal (P4₂/nmc), (110)", "note": "A film that we count as having left this phase is 0.10 J/m² lower in r²SCAN+rVV10. Any faces with which it leaves its phase are passed over, so its faces needn't be those that it has at other thicknesses. The bare film that its change counts from is only metastable, 0.64 J/m² over one that has left the phase, in r²SCAN+rVV10.", "r²SCAN+rVV10": 1.2}]}, {"quantity": "the vacuum's level beside the polarisation's negative face, over that beside its positive one, in eV", "methods_and_checks": ["Single points, in VASP unless another code is named, on r²SCAN+rVV10 structures that the learned potential PET-MAD searched, at 0 K with static nuclei. One-shot HSE06 is HSE06's energy and levels on r²SCAN+rVV10's orbitals, without self-consistency. It hasn't been checked against measurements. A search with twice the effort, from another seed, found a lower form, by over 0.02 J/m², in 3 of 34 films with an ending or moved ions that keep their phase. The largest gain was 0.09 J/m², or 8% of their mean surface energy. The records give the forms so found, but a film with no such start may have missed as much. With hydrogen on the faces, the levels depend on which of several nearly tied arrangements is lowest. In 33 of our first 94 watered films with several forms, those within 0.1 eV of each other differed by over 0.5 eV in the vacuum's step, and by up to 1.9 eV, or 30% of an ionisation energy."], "members": [{"member": "polar orthorhombic (Pca2₁), (001)", "note": "It has left its phase, as it was cut, and its middle fits the monoclinic (P2₁/c) crystal.", "r²SCAN+rVV10": 0.0, "r²SCAN": 0.0, "PBEsol": 0.0, "LDA": 0.0}, {"member": "polar orthorhombic (Pca2₁), (100)", "note": "The bare film that its change counts from is only metastable, 0.04 J/m² over one that has left the phase, in r²SCAN+rVV10.", "r²SCAN+rVV10": 0.18, "r²SCAN": 0.18, "PBEsol": 0.16, "LDA": 0.17}], "agreement": {"margin": 0.05, "all methods": {"on_each_member's_sign": {"agree": 1, "disagree": 0, "too_close_to_tell": 1}, "on_each_pair's_order": {"agree": 1, "disagree": 0}}, "r²SCAN against r²SCAN+rVV10": {"on_each_member's_sign": {"agree": 1, "disagree": 0, "too_close_to_tell": 1}, "on_each_pair's_order": {"agree": 1, "disagree": 0}, "mean_difference": 0.0, "mean_absolute_difference_as_percent_of_the_mean_size": 0.0, "mean_absolute_difference_in_changes_between_members_as_percent_of_their_mean_size": 0.0}, "PBEsol against r²SCAN+rVV10": {"on_each_member's_sign": {"agree": 1, "disagree": 0, "too_close_to_tell": 1}, "on_each_pair's_order": {"agree": 1, "disagree": 0}, "mean_difference": -0.01, "mean_absolute_difference_as_percent_of_the_mean_size": 11.1, "mean_absolute_difference_in_changes_between_members_as_percent_of_their_mean_size": 11.1}, "LDA against r²SCAN+rVV10": {"on_each_member's_sign": {"agree": 1, "disagree": 0, "too_close_to_tell": 1}, "on_each_pair's_order": {"agree": 1, "disagree": 0}, "mean_difference": -0.005, "mean_absolute_difference_as_percent_of_the_mean_size": 5.6, "mean_absolute_difference_in_changes_between_members_as_percent_of_their_mean_size": 5.6}}}, {"quantity": "the polar shift in the film's middle, as a percentage of the crystal's", "methods_and_checks": ["Single points, in VASP unless another code is named, on r²SCAN+rVV10 structures that the learned potential PET-MAD searched, at 0 K with static nuclei. One-shot HSE06 is HSE06's energy and levels on r²SCAN+rVV10's orbitals, without self-consistency. It hasn't been checked against measurements. A search with twice the effort, from another seed, found a lower form, by over 0.02 J/m², in 3 of 34 films with an ending or moved ions that keep their phase. The largest gain was 0.09 J/m², or 8% of their mean surface energy. The records give the forms so found, but a film with no such start may have missed as much. With hydrogen on the faces, the levels depend on which of several nearly tied arrangements is lowest. In 33 of our first 94 watered films with several forms, those within 0.1 eV of each other differed by over 0.5 eV in the vacuum's step, and by up to 1.9 eV, or 30% of an ionisation energy."], "members": [{"member": "polar orthorhombic (Pca2₁), (001)", "note": "It has left its phase, as it was cut, and its middle fits the monoclinic (P2₁/c) crystal."}, {"member": "polar orthorhombic (Pca2₁), (010)", "note": "It lies on another cut of the crystal than the one that breaks the fewest bonds, on which it ended higher or left its phase. Like films may lie on either cut, and a difference between them can be mainly due to that. The bare film that its change counts from lies on another cut of the crystal, so that change includes rearranging the film from one cut to the other. The bare film that its change counts from is only metastable, 0.40 J/m² over one that has left the phase, in r²SCAN+rVV10.", "r²SCAN+rVV10": 97.0}, {"member": "polar orthorhombic (Pca2₁), (100)", "note": "The bare film that its change counts from is only metastable, 0.04 J/m² over one that has left the phase, in r²SCAN+rVV10.", "r²SCAN+rVV10": 100.0}]}]}